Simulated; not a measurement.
{"formula": "B2AsP", "space_group": "P-4m2", "property": "point defect", "of": {"defect": "C on As's site"}, "method": {"name": "r²SCAN supercell at one k-point, searched from several starting structures in PBEsol, corrected for its size, and set against HSE06's band edges", "program": "VASP 6.6.1, with our DFT code for the band edges and the permittivity, and pydefect 0.10.1 for the correction", "known_error": "Twenty-four acceptors' levels were 0.26 eV from measured ones on average, and mostly too deep; formation energies were 0.5 eV off for Schottky and Frenkel pairs, nearly all in halides, and a like calculation of neutral oxygen vacancies was 0.8 eV off."}, "notes": ["Charges from +1 to −1 were calculated, in a supercell of 68 atoms whose images lie 9.9 Å apart. There, at one mean-value k-point, away from Γ, VASP relaxed seven defect structures with PBEsol, and then, with r²SCAN, the best at each charge that the defect held. A relaxation stops, often at its first step in the second functional, once it is predicted to gain under 4 meV more in the first or 8 meV in the second, and that gain is counted. One that runs out of steps may have up to 50 meV left. The size correction (after Kumagai and Oba) uses a static permittivity of 9.1 to 9.2 by axis.", "Only the nearest neighbours are listed, so longer bonds may be left out.", "The remaining notes are on the crystal's structure and ground state.", "The gap in r²SCAN is typically 20 to 30% too narrow, by our tests."], "values": {"host_band_gap_eV": 1.8, "stable_charges": [0, -1], "transition_levels": [{"charges": "0/-1", "above_valence_band_eV": 0.06, "below_conduction_band_eV": 1.75, "kind": "shallow acceptor"}], "formation_energy_with_fermi_level_at_valence_band_top_eV": {"0": 2.21, "-1": 2.27}, "formation_energy_with_fermi_level_in_mid_gap_eV": 1.37, "growth_for_these_energies": {"favours_the_defect": "most", "chemical_potentials_from_elements_at_0_K_eV": {"C": 0.0, "As": 0.0}, "in_equilibrium_with": ["the phases into which the crystal would decompose, in its place", "elemental As", "elemental C"]}}, "structure": {"cell": {"a": 3.293, "c": 4.661}, "sites": [["B", "2g", 0, 0.5, 0.2624], ["As", "1a", 0, 0, 0], ["P", "1c", 0.5, 0.5, 0.5]], "relaxed_in": "r²SCAN", "starting_structure": "a calculated one from the Alexandria database"}, "ground_state": {"method": "r²SCAN", "program": "our DFT code", "energy_above_hull_meV_per_atom": 29, "magnetic_order": "none"}, "notes_on_the_results": {"notes": ["Aligned by the mean electrostatic potential, HSE06's valence-band top lies 0.34 eV below r²SCAN's, and its conduction-band bottom 0.16 eV above r²SCAN's, whose gap is 1.31 eV with the supercell's settings. Unless it is said below, a deep level stays put while those edges move, so its depth changes by that edge's shift.", "The level (0/−1) is shallow: no deeper state of its hole was found by a search that began in PBEsol, and a hydrogen-like model with a calculated band mass of 0.35 free-electron masses binds it by roughly 0.057 eV.", "At a charge of −1, it has 4 B at 1.71 Å, where As had 4 B at 2.05 Å.", "These energies put the crystal 29 meV per atom above its competing phases of other formulas, which is within the functional's error, so it is taken as level with them, which narrows the chemical potentials' range or fixes them."]}, "run_times": {"this_property": ["Our DFT code, r²SCAN single point (4 atoms, 245 k-points): 5 s on 4 vCPUs (Intel Xeon).", "Our DFT code, HSE06 single point with band energies (4 atoms, 256 k-points, bands at 3 k-points): 16 s on 16 vCPUs (Intel Xeon).", "Our DFT code, r²SCAN single point with band energies (4 atoms, 567 k-points, bands at 4 k-points): 7 s on 4 vCPUs (Intel Xeon).", "Our DFT code, r²SCAN DFPT Γ-point phonons, permittivity and Born charges with their ground state (4 atoms, 490 k-points, 1,690-point k-mesh for the density and further k-points of its own for the field's response): 53 s on 4 vCPUs (AMD EPYC).", "pydefect, finite-size charge corrections, 6 runs: 2 to 3 s each on 4 vCPUs (AMD EPYC), summing to 15 s.", "Its runs, timed or not, include those on the perfect crystal, and any on an element, but not those behind its hull of competing phases."]}}